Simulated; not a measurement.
{"formula": "BaMnFeAs2", "space_group": "I-4m2", "property": "band gap and magnetic moments under pressure", "method": {"name": "r²SCAN, from cells of slightly less and more volume with the shape and atoms relaxed, at 0 K", "program": "dft", "known_error": "In our tests of r²SCAN on nine mostly stiff crystals without moments, the gap's dE/d ln V was on average 1.0 eV from the measured one and its dE/dP 7 meV per GPa, though a soft crystal's error per GPa can be many times that, and those tests say nothing of a magnet's slopes."}, "notes": ["The remaining notes are on the crystal's structure and ground state.", "r²SCAN puts the magnetic metals Cr, Fe and Co too low in energy beside many of their compounds, so one that has been made can seem unstable, most of all where that element is among its competing phases.", "r²SCAN's large moments can open a gap in a chalcogenide or pnictide of Fe, Co or Ni that is really a metal, as FeSe is, though a real gap may also be over twice as wide.", "r²SCAN can choose the wrong magnetic order, or give one to a crystal that really has none."], "caution": "The crystal's structure or ground state is in some doubt; see the notes after the results.", "structure": {"cell": {"a": 4.07, "c": 13.501}, "sites": [["Ba", "2a", 0, 0, 0], ["Mn", "2c", 0, 0.5, 0.25], ["Fe", "2d", 0, 0.5, 0.75], ["As", "4e", 0, 0, 0.3573]], "relaxed_in": "r²SCAN", "starting_structure": "a calculated one from the Open Quantum Materials Database"}, "values": {"gap_slope_with_pressure_meV_per_GPa": null, "gap_slope_with_log_volume_eV": null, "least_direct_gap_slope_with_log_volume_eV": null, "log_moment_slope_with_log_volume": 0.45, "hydrostatic_bulk_modulus_GPa": 53.4}, "ground_state": {"method": "r²SCAN", "program": "dft", "energy_above_hull_meV_per_atom": 40, "band_gap_eV": 0.06, "magnetic_order": "antiferromagnetic"}, "notes_on_the_results": {"notes": ["With 1% less and more volume (steps of 0.01 in ln V), and the shape and atoms relaxed, in the same magnetic order, the pressure changes by +0.55 and −0.52 GPa, which is a bulk modulus of 53.4 GPa. Each 1% of volume changes a by 0.32% and c by 0.35%.", "The r²SCAN gap falls under 0.05 eV, which counts as none, when squeezed, so no slope is given. From the squeezed cell to the stretched one, the conduction bands begin 0.048, 0.061 and 0.074 eV above the top of the valence bands.", "The integral of the spin density's size, which is 1.51 μB per atom, changes by −0.46% when squeezed and by +0.45% when stretched, so d ln m/d ln V is 0.45.", "The remaining notes are on the crystal's structure and ground state.", "In its magnetic order, a distortion strains the crystal by up to 1.2% and shifts atoms by up to 0.09 Å, which is averaged out in the structure that is given."]}, "run_times": {"this_property": ["r²SCAN relaxation in a fixed cell, 7 runs (20 atoms, 210 k-points, spin-polarised): from 86 s (4 steps) to 7.1 min (5 steps) on 16 vCPUs, summing to 27 min.", "r²SCAN single point with band energies, 3 runs (20 atoms, 210 k-points, bands at 101 k-points, spin-polarised): 82 s to 4.0 min each on 16 vCPUs, summing to 8.3 min.", "Together these used 9.3 vCPU-hours."]}}